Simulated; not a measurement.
{"formula": "CaW2O6", "space_group": "C2/m", "property": "electronic permittivity and Born charges", "method": {"name": "HSE06 perturbation theory, with the ions held, on the structure from r²SCAN+U (U = 3 eV on W), in its magnetic order", "program": "dft", "known_error": "In our tests of HSE06 on 15 magnetic insulators, beside four in which it gave no value or didn't finish, the electronic permittivity was typically 6% from the measured one, and no crystal's mean error was much over 10%, except in two compounds of Eu, whose values were 20 and 51% too high, but no tested crystal had a moment on a 4d or 5d metal."}, "notes": ["The indices and the reflectance, at normal incidence, hold well below the gap and above the vibrations, and the polarisability is by Clausius and Mossotti's relation. A single permittivity is a mean over directions, and the single index and the reflectance follow from the mean electronic permittivity. The principal indices are listed lowest first, and the birefringence is their spread.", "Tensors have x along a and y in the plane of a and b, and a Born tensor is that of the atom at its site's listed position, with a row for each direction of the field. An element's sites are numbered in the structure's order.", "The structure's stability wasn't tested in HSE06.", "The values leave out spin–orbit coupling.", "The remaining notes are on the crystal's structure and ground state.", "The gap in r²SCAN+U may be too narrow, but a U on Mo or W can also open a gap in a crystal that is really a metal.", "The magnetic orders were compared without spin–orbit coupling, which is strong on W, and can change which is lowest.", "r²SCAN+U can choose the wrong magnetic order, or give one to a crystal that really has none.", "A U can give moments to a compound with one d electron that really has none, as it does the metal SrVO₃, and VO₂, whose ions really pair.", "With a U, an order of the d orbitals can distort a crystal far more than it really does."], "caution": "The crystal's structure or ground state is in some doubt; see the notes after the results.", "values": {"electronic_permittivity": 4.59, "refractive_index": 2.14, "principal_refractive_indices": [1.752, 2.267, 2.36], "birefringence": 0.608, "reflectance_below_the_gap": 0.132, "electronic_polarisability_Å3_per_formula_unit": 15.5, "electronic_permittivity_tensor": [[5.52, 0, 0.34], [0, 5.14, 0], [0.34, 0, 3.12]], "born_charges_e": [{"site": "Ca", "mean": 2.77, "tensor": [[2.79, 0, 0.28], [0, 2.38, 0], [-0.02, 0, 3.15]]}, {"site": "W", "mean": 5.54, "tensor": [[6.69, 0, 1.65], [0, 6.7, 0], [0.69, 0, 3.22]]}, {"site": "O1", "mean": -2.42, "tensor": [[-1.56, 0, 0.57], [0, -4.15, 0], [0.55, 0, -1.55]]}, {"site": "O2", "mean": -2.25, "tensor": [[-3.27, 0.79, -1.18], [0.74, -1.87, -0.23], [-0.62, -0.43, -1.62]]}]}, "structure": {"cell": {"a": 5.1, "b": 9.525, "c": 4.907, "beta": 91.25}, "sites": [["Ca", "2a", 0, 0, 0], ["W", "4h", 0, 0.3407, 0.5], ["O", "4i", 0.3701, 0, 0.7177], ["O", "8j", 0.1894, 0.182, 0.2867]], "relaxed_in": "r²SCAN+U (U = 3 eV on W)", "starting_structure": "a calculated one from the Alexandria database"}, "ground_state": {"method": "r²SCAN+U", "program": "dft", "energy_above_hull_meV_per_atom": 84, "magnetic_order": "ferromagnetic", "kind_of_order_is_decided_in_this_method": false}, "notes_on_the_results": {"notes": ["The remaining notes are on the crystal's structure and ground state.", "The crystal's relaxation began in space group P-31m with 9 atoms in the primitive cell, and didn't keep that symmetry.", "The magnetic order is undecided, since an order that lay near or below parallel spins in rougher runs has no final run on this structure.", "A U works against bonds between atoms of Mo or W, and favours moments in their place. In this crystal, atoms of Mo or W have moments, and their polyhedra share edges or faces. Not all such neighbours really bond. But if these do, their moments, their couplings and the gap may be false, and a form with shorter bonds may be more stable. An oxide may also seem much more stable than it is: of 36 with such moments, the U lowered the energy above the hull in 28, and by over 100 meV per atom in 11."]}, "run_times": {"this_property": ["HSE06 single point (9 atoms, 36 k-points, spin-polarised): 53 s on 16 vCPUs (AMD EPYC).", "HSE06 DFPT permittivity and Born charges with their ground state (9 atoms, 36 k-points, further k-points of its own for the field's response, spin-polarised): 4.5 min on 16 vCPUs (AMD EPYC).", "Together these used 87 vCPU-minutes."]}}